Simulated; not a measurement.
{"step": "CH3NH2* → CH3NH* + H*", "face": "RuAl(100)", "about": "Part of a network of reactions for the thermal atomic layer deposition of RuAl on itself. The slab was cut from the crystal at rev-vdW-DF2's lattice (a = 2.993 Å), and is 8.8 Å thick, with its lowest 57% of atoms held and Al outermost. In rev-vdW-DF2 it had the lowest surface energy of 8 endings of 5 low-index faces that aren't polar, each in its smallest cell, at chemical potentials midway between those of the film's equilibria with its two neighbouring solids. In rev-vdW-DF2's tests of this slab with Cl, CO and an adatom, a finer k-mesh than the energies' moved an energy of adsorption by up to 0.02 eV (0.9%), a wider cell (where the site was the same) by 0.02 eV (0.9%), and more held layers by 0.02 eV (1.2%), where the percentages are of those energies' mean size.", "method": "Plane-wave PAW DFT in our DFT code. rev-vdW-DF2 made the structures and vibrations, from starts that learned potentials proposed, and r²SCAN+rVV10, optB88-vdW and RPBE are single points on those structures. optB88-vdW is close kin to rev-vdW-DF2, so their agreement shows little, and RPBE has no dispersion, so it binds large fragments too weakly. A star marks what is adsorbed. Each fragment is alone in its cell on a clean face, where a film that grows is crowded and rough. Energies are electronic, with no zero-point energy unless they say so. The slab is Al48Ru36, with its lowest 48 atoms held, in a cell of 1.07 nm² by 25 Å, with a dipole correction. Its k-mesh is 2×2 shifted for structures and 3×3 for energies, which are extrapolated from a Gaussian smearing of 0.2 eV. Each energy had a search for lower electronic states. rev-vdW-DF2's also tested for a magnet, and the other methods have spin only where it found one. Wavenumbers are with the slab held still, so by the reduced mass the stretch of a bond to one of its atoms is too low, by up to about half where that atom is much the lighter. Reactants and products are each at their lowest found, and apart, from runs that aren't among those timed here. Free molecules and solids were relaxed in rev-vdW-DF2 too, in cells and meshes of their own, and each method has one cutoff for them and the slab. Atoms count as bonded within 1.22 times the sum of their covalent radii plus 0.1 Å, and hollows of different stacking aren't told apart.", "search": "The learned potential PET-MAD began 18 scans and 40 guesses with the bonds half made, and refined the lowest, which it also tried at 24 other places. Another learned potential climbed from 32 copies of the lowest tops. DFT tried 3 of the lowest paths, and a lower one may exist. Moves between sites and conformers are taken to be faster than the step. One calculator jumped between all these structures, which is the likely cause of any warning on its trajectory's energy.", "known_errors": ["Against 15 barriers of small molecules on Ru, Rh, Ir and NiAl, derived from measurements (three are those of functionals that match molecular beams, one of them RPBE), the mean absolute error was 0.41 eV (46% of the mean size) in rev-vdW-DF2, 0.50 (55%) in r²SCAN+rVV10, 0.35 (39%) in optB88-vdW and 0.16 (18%) in RPBE. On average rev-vdW-DF2 put the 7 from the gas 0.56 eV (77%) too low, the 5 splittings on the surface 0.29 eV (31%) too low and the 3 recombinations 0.28 eV (22%) too high. In rev-vdW-DF2, 29 differences between them of over 0.2 eV (0.87 on average) were 58% off, and 86% had the right sign. So rev-vdW-DF2 missed our pass mark (0.2 eV and 25%, with differences under 50% off and 85% right in sign). RPBE met it. Trends between faces are barely tested. No measured case had a halogen, a precursor or a large ligand, or was on Mo or a silicide.", "A random 162 steps were searched again on PET-MAD alone, about three times as hard and from another seed. In rev-vdW-DF2 its top was over 0.1 eV lower (about 14% of a typical barrier) in 24, and that much higher in 11. Only 10 of the lower ones were converged saddles that lead to the products, and those were at most 0.5 eV lower.", "As a test of the program alone, VASP made r²SCAN+rVV10 single points on the same structures for 1099 steps of smaller fragments without spin. Its barriers differed from our DFT code's by a mean 0.004 eV (0.6% of their mean size), and by at most 0.03."], "outcome": "The top is a saddle that was converged on DFT's forces, with a negative curvature along its mode. DFT relaxations from its two sides gave the structures before and after it. Those could stop at 0.05 eV/Å, so either may be a shelf and no true minimum.", "top_above_the_reactants_eV": {"rev-vdW-DF2": 0.99, "r²SCAN+rVV10": 1.07, "optB88-vdW": 1.02, "RPBE": 1.11, "range": "0.12 eV, 11% of their mean size (0.08 eV without RPBE)"}, "top_above_the_free_molecule_eV": {"rev-vdW-DF2": -0.13, "r²SCAN+rVV10": -0.13, "optB88-vdW": -0.12, "RPBE": 0.49, "range": "0.62 eV, 285% of their mean size (0.01 eV without RPBE)", "signs": "differ, but only by RPBE's"}, "reaction_energy_eV": {"rev-vdW-DF2": -0.27, "r²SCAN+rVV10": -0.02, "optB88-vdW": -0.39, "RPBE": -0.25, "range": "0.37 eV, 159% of their mean size (0.37 eV without RPBE)", "signs": "too near zero to tell"}, "rates": {"about": "By transition-state theory, at kT/h over the highest in free energy of the top and the two sides, with no tunnelling, diffusion or count of equivalent paths. Where two fragments meet, a constant is per site, and is to be multiplied by both coverages. The adsorbate's atoms vibrate harmonically on a rigid slab, with imaginary modes and those under 50 cm⁻¹ raised to that, which understates the entropy of what is loosely bound.", "°C": [200, 300, 400], "forward": {"rev-vdW-DF2_zero_point_change_to_the_top_eV": -0.24, "rev-vdW-DF2_prefactor_over_the_top_at_300_°C_per_s": "3.4e+12", "log10_rate_constant_per_s": {"rev-vdW-DF2": [4.5, 5.9, 7.0], "r²SCAN+rVV10": [3.6, 5.2, 6.4], "optB88-vdW": [4.2, 5.7, 6.8], "RPBE": [3.2, 4.9, 6.1], "range": [1.3, 1.0, 0.9], "range_without_RPBE": [0.9, 0.7, 0.6]}}, "backward": {"rev-vdW-DF2_zero_point_change_to_the_top_eV": -0.07, "rev-vdW-DF2_prefactor_over_the_top_at_300_°C_per_s": "1.8e+13", "log10_rate_constant_per_s": {"rev-vdW-DF2": [0.5, 2.7, 4.4], "r²SCAN+rVV10": [2.2, 4.2, 5.6], "optB88-vdW": [-1.2, 1.4, 3.2], "RPBE": [-0.6, 1.9, 3.6], "range": [3.4, 2.8, 2.4], "range_without_RPBE": [3.4, 2.8, 2.4]}}, "from_the_gas": {"about": "Of an ideal gas that is trapped at every collision, and then either leaves or takes this step, on 15 sites a nm².", "collisions_per_site_and_s_at_10_Pa": [14000.0, 13000.0, 12000.0], "log10_chance_per_collision": {"rev-vdW-DF2": [-1.2, -1.5, -1.8], "r²SCAN+rVV10": [-1.1, -1.5, -1.7], "optB88-vdW": [-1.3, -1.6, -1.8], "RPBE": [-7.7, -6.9, -6.4], "range": [6.6, 5.4, 4.7], "range_without_RPBE": [0.2, 0.1, 0.1]}}}, "in_rev-vdW-DF2": {"apart": {"CH3NH2*": "N to 1 Al", "CH3NH*": "N to 2 Al", "H*": "H to 1 Al"}, "along_the_path": {"before": {"eV_against_the_top_on_the_structures_mesh": -0.98, "parting_N5–H7_Å": 1.03, "bonded": "N to 1 Al"}, "top": {"eV_against_the_top_on_the_structures_mesh": 0.0, "parting_N5–H7_Å": 1.45, "bonded": "N to 1 Al; H to 1 Al"}, "after": {"eV_against_the_top_on_the_structures_mesh": -0.76, "parting_N5–H7_Å": 2.53, "bonded": "N to 1 Al; H to 1 Ru"}}, "at_the_top": {"bonds_to_the_slab_Å": {"N5–Al(s)": [1.94], "H7–Al(s)": [1.99]}, "own_bonds_Å": {"C1–H2": 1.1, "C1–H3": 1.12, "C1–H4": 1.1, "C1–N5": 1.45, "N5–H6": 1.02}, "bader_charge_e": -0.63, "bader_charges_e": {"C1": 0.35, "H2": -0.0, "H3": -0.05, "H4": 0.0, "N5": -1.28, "H6": 0.34, "H7": 0.02}, "work_function_eV": {"clean": 3.36, "with_it": 3.05}, "largest_move_of_a_slab_atom_Å": 0.19, "wavenumbers_cm-1": "1316i 88 95 155 238 253 426 529 936 1027 1060 1082 1142 1279 1396 1403 1439 2753 2913 2986 3395", "structure_Å": "C1 0.00 0.00 2.84; H2 1.00 -0.41 3.06; H3 -0.57 -0.83 2.37; H4 -0.51 0.24 3.79; N5 0.04 1.13 1.93; H6 -0.05 2.03 2.42; H7 -1.01 1.00 0.93; Al(s) 0.81 1.18 0.16"}}, "notes": ["No barrier was sought between the gas and its adsorbed state."], "doubts": ["Some of these results are doubtful; see the notes after them."], "notes_on_the_results": {"doubts": ["CH3NH2* had the program's warning on its electronic state: density in vacuum."]}, "run_times": ["a search for a fragment's poses with the learned potential PET-MAD (91 atoms): 113 s on 16 vCPUs (AMD EPYC).", "a search for a step's saddles with the learned potential PET-MAD (91 atoms): 812 s on 16 vCPUs (AMD EPYC).", "rev-vdW-DF2 search for a saddle and its ends in our DFT code, with the learned potential PET-MAD choosing the steps, 2 runs (91 atoms): 495 to 984 s each on 16 vCPUs (AMD EPYC).", "rev-vdW-DF2 relaxation of a slab in our DFT code (84 atoms): 28 s on 16 vCPUs (AMD EPYC).", "rev-vdW-DF2 single point on a slab in our DFT code, with a search for lower electronic states, 3 runs (84 to 91 atoms): 19 to 315 s each on 16 vCPUs (AMD EPYC).", "r²SCAN+rVV10 single point on a slab in our DFT code, with a search for lower electronic states, 2 runs (84 to 91 atoms): 89 to 164 s each on 16 vCPUs (AMD EPYC).", "optB88-vdW single point on a slab in our DFT code, with a search for lower electronic states, 2 runs (84 to 91 atoms): 42 to 57 s each on 16 vCPUs (AMD EPYC).", "RPBE single point on a slab in our DFT code, with a search for lower electronic states, 2 runs (84 to 91 atoms): 21 to 44 s each on 16 vCPUs (AMD EPYC).", "searches for saddles and their ends with a learned potential, and not DFT (91 atoms): 15 s on one shared H100.", "rev-vdW-DF2 force constants of an adsorbate by finite differences in our DFT code, 2 runs (91 atoms): 324 to 502 s each on 16 vCPUs (AMD EPYC)."]}